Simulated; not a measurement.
{"series": "On β-Si₃N₄(0001) with 6.0 F and 6.0 NH per nm², a reagent hands one NMe₂ to one Si atom, and leaves with one of the surface's halogen atoms", "what_changes": "the reagent", "about": "These values are gathered from the members' own records, and the series may have further members that aren't given here. A pair of members is compared in the methods that have both. The methods disagree on it if two put it in opposite orders, each by more than any stated margin, and it's otherwise too close to tell if one is within that margin. Signs are counted likewise. A percentage is null where the mean size is within the margin. Agreement between methods doesn't show that they're right.", "quantities": [{"quantity": "the barrier from the lowest earlier minimum on the surface to the saddle, in eV", "methods_and_checks": [{"for": ["Ga(NMe₂)₃"], "about": "A model of a step in thermal atomic layer etching. Materials and reagents are varied systematically, so this pair needn't be a known or workable etch. A star marks what is bound to the surface. Each gas is the one written molecule, though some would condense or form dimers, as those of Al and Ga do strongly. Plane-wave PAW DFT on slabs in the DFT code, with no zero-point terms. A learned potential proposed the structures, r²SCAN+rVV10 converged them, and any other method is a single point on those. This sort missed our check against the temperatures at which chlorosilanes begin to exchange Cl for F on fluoride powders, which tests only an order. Over 14 cases, the path's highest point over the free reagent in r²SCAN+rVV10 put 16 of 22 like pairs (73%) in the measured order, where the mark was 75% and chance gives 50%. No other reagent or sort of surface was tested. Si(CH₃)₄, which doesn't react, lay above SiCl₄ on 5 of the 5 fluorides that have both values, where the mark was 5 of 6. No single step's measured barrier was found. RPBE has no dispersion term, so can put a state that dispersion binds, as it does a large adsorbed molecule, far too high. The methods' agreement is therefore also counted without it. A search with twice the effort and another seed led DFT to a highest saddle or a product over 0.1 eV lower in 8 of 28 repeated cases (by up to 1.19 eV), and to another sort of outcome in 3. On bare oxides alone, it found a lower one in 4 of 7. "}, {"for": ["Si(CH₃)₃(NMe₂)"], "about": "A model of a step in thermal atomic layer etching. Materials and reagents are varied systematically, so this pair needn't be a known or workable etch. A star marks what is bound to the surface. Each gas is the one written molecule, though some would condense or form dimers, as those of Al and Ga do strongly. Plane-wave PAW DFT on slabs in the DFT code, with no zero-point terms. A learned potential proposed the structures, r²SCAN+rVV10 converged them, and any other method is a single point on those. This sort missed our check against the temperatures at which chlorosilanes begin to exchange Cl for F on fluoride powders, which tests only an order. Over 14 cases, the path's highest point over the free reagent in r²SCAN+rVV10 put 16 of 22 like pairs (73%) in the measured order, where the mark was 75% and chance gives 50%. No other reagent or sort of surface was tested. Si(CH₃)₄, which doesn't react, lay above SiCl₄ on 5 of the 5 fluorides that have both values, where the mark was 5 of 6. No single step's measured barrier was found. RPBE has no dispersion term, so can put a state that dispersion binds, as it does a large adsorbed molecule, far too high. The methods' agreement is therefore also counted without it. A value “on a cluster” is a hybrid's on the slab, corrected to the named method on a cluster that is cut from it, and so isn't independent of that hybrid's. A search with twice the effort and another seed led DFT to a highest saddle or a product over 0.1 eV lower in 8 of 28 repeated cases (by up to 1.19 eV), and to another sort of outcome in 3. On bare oxides alone, it found a lower one in 4 of 7. "}], "members": [{"member": "Ga(NMe₂)₃", "note": "F* + Ga(NMe₂)₃ → NMe₂* + GaF(NMe₂)₂. NMe₂ is dimethylamide. Ga goes to a terminal F of the same Si atom. Its own record lists a doubt.", "r²SCAN+rVV10": 1.05, "HSE06-D3(BJ)": 1.17, "rev-vdW-DF2": 1.12, "RPBE": 2.02, "ωB97M-V": 1.01}, {"member": "Si(CH₃)₃(NMe₂)", "note": "F* + Si(CH₃)₃(NMe₂) → NMe₂* + SiF(CH₃)₃. NMe₂ is dimethylamide. Si goes to a terminal F of the same Si atom. Its own record lists a doubt.", "r²SCAN+rVV10": 2.19, "CCSD(T) on a cluster": 2.2, "HSE06-D3(BJ)": 2.29, "rev-vdW-DF2": 2.17, "RPBE": 3.25, "ωB97M-V": 2.11}], "agreement": {"margin": 0.03, "all methods but RPBE and CCSD(T) on a cluster": {"on_each_member's_sign": {"agree": 2, "disagree": 0}, "on_each_pair's_order": {"agree": 1, "disagree": 0}}, "all methods": {"on_each_member's_sign": {"agree": 2, "disagree": 0}, "on_each_pair's_order": {"agree": 1, "disagree": 0}}, "HSE06-D3(BJ) against r²SCAN+rVV10": {"on_each_member's_sign": {"agree": 2, "disagree": 0}, "on_each_pair's_order": {"agree": 1, "disagree": 0}, "mean_difference": 0.11, "mean_absolute_difference_as_percent_of_the_mean_size": 6.8, "mean_absolute_difference_in_changes_between_members_as_percent_of_their_mean_size": 1.8}, "rev-vdW-DF2 against r²SCAN+rVV10": {"on_each_member's_sign": {"agree": 2, "disagree": 0}, "on_each_pair's_order": {"agree": 1, "disagree": 0}, "mean_difference": 0.025, "mean_absolute_difference_as_percent_of_the_mean_size": 2.8, "mean_absolute_difference_in_changes_between_members_as_percent_of_their_mean_size": 7.9}, "ωB97M-V against r²SCAN+rVV10": {"on_each_member's_sign": {"agree": 2, "disagree": 0}, "on_each_pair's_order": {"agree": 1, "disagree": 0}, "mean_difference": -0.06, "mean_absolute_difference_as_percent_of_the_mean_size": 3.7, "mean_absolute_difference_in_changes_between_members_as_percent_of_their_mean_size": 3.5}, "RPBE against r²SCAN+rVV10": {"on_each_member's_sign": {"agree": 2, "disagree": 0}, "on_each_pair's_order": {"agree": 1, "disagree": 0}, "mean_difference": 1.02, "mean_absolute_difference_as_percent_of_the_mean_size": 62.7, "mean_absolute_difference_in_changes_between_members_as_percent_of_their_mean_size": 7.9}}}, {"quantity": "the largest rise on the whole way from the reactants to the products, any desorption included, in eV", "methods_and_checks": [{"for": ["Ga(NMe₂)₃"], "about": "A model of a step in thermal atomic layer etching. Materials and reagents are varied systematically, so this pair needn't be a known or workable etch. A star marks what is bound to the surface. Each gas is the one written molecule, though some would condense or form dimers, as those of Al and Ga do strongly. Plane-wave PAW DFT on slabs in the DFT code, with no zero-point terms. A learned potential proposed the structures, r²SCAN+rVV10 converged them, and any other method is a single point on those. This sort missed our check against the temperatures at which chlorosilanes begin to exchange Cl for F on fluoride powders, which tests only an order. Over 14 cases, the path's highest point over the free reagent in r²SCAN+rVV10 put 16 of 22 like pairs (73%) in the measured order, where the mark was 75% and chance gives 50%. No other reagent or sort of surface was tested. Si(CH₃)₄, which doesn't react, lay above SiCl₄ on 5 of the 5 fluorides that have both values, where the mark was 5 of 6. No single step's measured barrier was found. RPBE has no dispersion term, so can put a state that dispersion binds, as it does a large adsorbed molecule, far too high. The methods' agreement is therefore also counted without it. A search with twice the effort and another seed led DFT to a highest saddle or a product over 0.1 eV lower in 8 of 28 repeated cases (by up to 1.19 eV), and to another sort of outcome in 3. On bare oxides alone, it found a lower one in 4 of 7. "}, {"for": ["Si(CH₃)₃(NMe₂)"], "about": "A model of a step in thermal atomic layer etching. Materials and reagents are varied systematically, so this pair needn't be a known or workable etch. A star marks what is bound to the surface. Each gas is the one written molecule, though some would condense or form dimers, as those of Al and Ga do strongly. Plane-wave PAW DFT on slabs in the DFT code, with no zero-point terms. A learned potential proposed the structures, r²SCAN+rVV10 converged them, and any other method is a single point on those. This sort missed our check against the temperatures at which chlorosilanes begin to exchange Cl for F on fluoride powders, which tests only an order. Over 14 cases, the path's highest point over the free reagent in r²SCAN+rVV10 put 16 of 22 like pairs (73%) in the measured order, where the mark was 75% and chance gives 50%. No other reagent or sort of surface was tested. Si(CH₃)₄, which doesn't react, lay above SiCl₄ on 5 of the 5 fluorides that have both values, where the mark was 5 of 6. No single step's measured barrier was found. RPBE has no dispersion term, so can put a state that dispersion binds, as it does a large adsorbed molecule, far too high. The methods' agreement is therefore also counted without it. A value “on a cluster” is a hybrid's on the slab, corrected to the named method on a cluster that is cut from it, and so isn't independent of that hybrid's. A search with twice the effort and another seed led DFT to a highest saddle or a product over 0.1 eV lower in 8 of 28 repeated cases (by up to 1.19 eV), and to another sort of outcome in 3. On bare oxides alone, it found a lower one in 4 of 7. "}], "members": [{"member": "Ga(NMe₂)₃", "note": "F* + Ga(NMe₂)₃ → NMe₂* + GaF(NMe₂)₂. NMe₂ is dimethylamide. Ga goes to a terminal F of the same Si atom. Its own record lists a doubt.", "r²SCAN+rVV10": 1.05, "HSE06-D3(BJ)": 1.17, "rev-vdW-DF2": 1.12, "RPBE": 2.52, "ωB97M-V": 1.01}, {"member": "Si(CH₃)₃(NMe₂)", "note": "F* + Si(CH₃)₃(NMe₂) → NMe₂* + SiF(CH₃)₃. NMe₂ is dimethylamide. Si goes to a terminal F of the same Si atom. Its own record lists a doubt.", "r²SCAN+rVV10": 2.19, "CCSD(T) on a cluster": 2.2, "HSE06-D3(BJ)": 2.29, "rev-vdW-DF2": 2.17, "RPBE": 3.63, "ωB97M-V": 2.11}], "agreement": {"margin": 0.03, "all methods but RPBE and CCSD(T) on a cluster": {"on_each_member's_sign": {"agree": 2, "disagree": 0}, "on_each_pair's_order": {"agree": 1, "disagree": 0}}, "all methods": {"on_each_member's_sign": {"agree": 2, "disagree": 0}, "on_each_pair's_order": {"agree": 1, "disagree": 0}}, "HSE06-D3(BJ) against r²SCAN+rVV10": {"on_each_member's_sign": {"agree": 2, "disagree": 0}, "on_each_pair's_order": {"agree": 1, "disagree": 0}, "mean_difference": 0.11, "mean_absolute_difference_as_percent_of_the_mean_size": 6.8, "mean_absolute_difference_in_changes_between_members_as_percent_of_their_mean_size": 1.8}, "rev-vdW-DF2 against r²SCAN+rVV10": {"on_each_member's_sign": {"agree": 2, "disagree": 0}, "on_each_pair's_order": {"agree": 1, "disagree": 0}, "mean_difference": 0.025, "mean_absolute_difference_as_percent_of_the_mean_size": 2.8, "mean_absolute_difference_in_changes_between_members_as_percent_of_their_mean_size": 7.9}, "ωB97M-V against r²SCAN+rVV10": {"on_each_member's_sign": {"agree": 2, "disagree": 0}, "on_each_pair's_order": {"agree": 1, "disagree": 0}, "mean_difference": -0.06, "mean_absolute_difference_as_percent_of_the_mean_size": 3.7, "mean_absolute_difference_in_changes_between_members_as_percent_of_their_mean_size": 3.5}, "RPBE against r²SCAN+rVV10": {"on_each_member's_sign": {"agree": 2, "disagree": 0}, "on_each_pair's_order": {"agree": 1, "disagree": 0}, "mean_difference": 1.46, "mean_absolute_difference_as_percent_of_the_mean_size": 89.8, "mean_absolute_difference_in_changes_between_members_as_percent_of_their_mean_size": 2.6}}}, {"quantity": "the saddle's energy from the gas, in eV", "methods_and_checks": [{"for": ["Ga(NMe₂)₃"], "about": "A model of a step in thermal atomic layer etching. Materials and reagents are varied systematically, so this pair needn't be a known or workable etch. A star marks what is bound to the surface. Each gas is the one written molecule, though some would condense or form dimers, as those of Al and Ga do strongly. Plane-wave PAW DFT on slabs in the DFT code, with no zero-point terms. A learned potential proposed the structures, r²SCAN+rVV10 converged them, and any other method is a single point on those. This sort missed our check against the temperatures at which chlorosilanes begin to exchange Cl for F on fluoride powders, which tests only an order. Over 14 cases, the path's highest point over the free reagent in r²SCAN+rVV10 put 16 of 22 like pairs (73%) in the measured order, where the mark was 75% and chance gives 50%. No other reagent or sort of surface was tested. Si(CH₃)₄, which doesn't react, lay above SiCl₄ on 5 of the 5 fluorides that have both values, where the mark was 5 of 6. No single step's measured barrier was found. RPBE has no dispersion term, so can put a state that dispersion binds, as it does a large adsorbed molecule, far too high. The methods' agreement is therefore also counted without it. A search with twice the effort and another seed led DFT to a highest saddle or a product over 0.1 eV lower in 8 of 28 repeated cases (by up to 1.19 eV), and to another sort of outcome in 3. On bare oxides alone, it found a lower one in 4 of 7. "}, {"for": ["Si(CH₃)₃(NMe₂)"], "about": "A model of a step in thermal atomic layer etching. Materials and reagents are varied systematically, so this pair needn't be a known or workable etch. A star marks what is bound to the surface. Each gas is the one written molecule, though some would condense or form dimers, as those of Al and Ga do strongly. Plane-wave PAW DFT on slabs in the DFT code, with no zero-point terms. A learned potential proposed the structures, r²SCAN+rVV10 converged them, and any other method is a single point on those. This sort missed our check against the temperatures at which chlorosilanes begin to exchange Cl for F on fluoride powders, which tests only an order. Over 14 cases, the path's highest point over the free reagent in r²SCAN+rVV10 put 16 of 22 like pairs (73%) in the measured order, where the mark was 75% and chance gives 50%. No other reagent or sort of surface was tested. Si(CH₃)₄, which doesn't react, lay above SiCl₄ on 5 of the 5 fluorides that have both values, where the mark was 5 of 6. No single step's measured barrier was found. RPBE has no dispersion term, so can put a state that dispersion binds, as it does a large adsorbed molecule, far too high. The methods' agreement is therefore also counted without it. A value “on a cluster” is a hybrid's on the slab, corrected to the named method on a cluster that is cut from it, and so isn't independent of that hybrid's. A search with twice the effort and another seed led DFT to a highest saddle or a product over 0.1 eV lower in 8 of 28 repeated cases (by up to 1.19 eV), and to another sort of outcome in 3. On bare oxides alone, it found a lower one in 4 of 7. "}], "members": [{"member": "Ga(NMe₂)₃", "note": "F* + Ga(NMe₂)₃ → NMe₂* + GaF(NMe₂)₂. NMe₂ is dimethylamide. Ga goes to a terminal F of the same Si atom. Its own record lists a doubt.", "r²SCAN+rVV10": 0.36, "HSE06-D3(BJ)": 0.43, "rev-vdW-DF2": 0.57, "RPBE": 2.52, "ωB97M-V": 0.25}, {"member": "Si(CH₃)₃(NMe₂)", "note": "F* + Si(CH₃)₃(NMe₂) → NMe₂* + SiF(CH₃)₃. NMe₂ is dimethylamide. Si goes to a terminal F of the same Si atom. Its own record lists a doubt.", "r²SCAN+rVV10": 1.67, "CCSD(T) on a cluster": 1.64, "HSE06-D3(BJ)": 1.72, "rev-vdW-DF2": 1.73, "RPBE": 3.63, "ωB97M-V": 1.55}], "agreement": {"margin": 0.03, "all methods but RPBE and CCSD(T) on a cluster": {"on_each_member's_sign": {"agree": 2, "disagree": 0}, "on_each_pair's_order": {"agree": 1, "disagree": 0}}, "all methods": {"on_each_member's_sign": {"agree": 2, "disagree": 0}, "on_each_pair's_order": {"agree": 1, "disagree": 0}}, "HSE06-D3(BJ) against r²SCAN+rVV10": {"on_each_member's_sign": {"agree": 2, "disagree": 0}, "on_each_pair's_order": {"agree": 1, "disagree": 0}, "mean_difference": 0.06, "mean_absolute_difference_as_percent_of_the_mean_size": 5.9, "mean_absolute_difference_in_changes_between_members_as_percent_of_their_mean_size": 1.5}, "rev-vdW-DF2 against r²SCAN+rVV10": {"on_each_member's_sign": {"agree": 2, "disagree": 0}, "on_each_pair's_order": {"agree": 1, "disagree": 0}, "mean_difference": 0.135, "mean_absolute_difference_as_percent_of_the_mean_size": 13.3, "mean_absolute_difference_in_changes_between_members_as_percent_of_their_mean_size": 11.5}, "ωB97M-V against r²SCAN+rVV10": {"on_each_member's_sign": {"agree": 2, "disagree": 0}, "on_each_pair's_order": {"agree": 1, "disagree": 0}, "mean_difference": -0.115, "mean_absolute_difference_as_percent_of_the_mean_size": 11.3, "mean_absolute_difference_in_changes_between_members_as_percent_of_their_mean_size": 0.8}, "RPBE against r²SCAN+rVV10": {"on_each_member's_sign": {"agree": 2, "disagree": 0}, "on_each_pair's_order": {"agree": 1, "disagree": 0}, "mean_difference": 2.06, "mean_absolute_difference_as_percent_of_the_mean_size": 203.0, "mean_absolute_difference_in_changes_between_members_as_percent_of_their_mean_size": 15.3}}}, {"quantity": "the adsorption energy, in eV", "methods_and_checks": [{"for": ["Ga(NMe₂)₃"], "about": "A model of a step in thermal atomic layer etching. Materials and reagents are varied systematically, so this pair needn't be a known or workable etch. A star marks what is bound to the surface. Each gas is the one written molecule, though some would condense or form dimers, as those of Al and Ga do strongly. Plane-wave PAW DFT on slabs in the DFT code, with no zero-point terms. A learned potential proposed the structures, r²SCAN+rVV10 converged them, and any other method is a single point on those. This sort missed our check against the temperatures at which chlorosilanes begin to exchange Cl for F on fluoride powders, which tests only an order. Over 14 cases, the path's highest point over the free reagent in r²SCAN+rVV10 put 16 of 22 like pairs (73%) in the measured order, where the mark was 75% and chance gives 50%. No other reagent or sort of surface was tested. Si(CH₃)₄, which doesn't react, lay above SiCl₄ on 5 of the 5 fluorides that have both values, where the mark was 5 of 6. No single step's measured barrier was found. RPBE has no dispersion term, so can put a state that dispersion binds, as it does a large adsorbed molecule, far too high. The methods' agreement is therefore also counted without it. A search with twice the effort and another seed led DFT to a highest saddle or a product over 0.1 eV lower in 8 of 28 repeated cases (by up to 1.19 eV), and to another sort of outcome in 3. On bare oxides alone, it found a lower one in 4 of 7. "}, {"for": ["Si(CH₃)₃(NMe₂)"], "about": "A model of a step in thermal atomic layer etching. Materials and reagents are varied systematically, so this pair needn't be a known or workable etch. A star marks what is bound to the surface. Each gas is the one written molecule, though some would condense or form dimers, as those of Al and Ga do strongly. Plane-wave PAW DFT on slabs in the DFT code, with no zero-point terms. A learned potential proposed the structures, r²SCAN+rVV10 converged them, and any other method is a single point on those. This sort missed our check against the temperatures at which chlorosilanes begin to exchange Cl for F on fluoride powders, which tests only an order. Over 14 cases, the path's highest point over the free reagent in r²SCAN+rVV10 put 16 of 22 like pairs (73%) in the measured order, where the mark was 75% and chance gives 50%. No other reagent or sort of surface was tested. Si(CH₃)₄, which doesn't react, lay above SiCl₄ on 5 of the 5 fluorides that have both values, where the mark was 5 of 6. No single step's measured barrier was found. RPBE has no dispersion term, so can put a state that dispersion binds, as it does a large adsorbed molecule, far too high. The methods' agreement is therefore also counted without it. A value “on a cluster” is a hybrid's on the slab, corrected to the named method on a cluster that is cut from it, and so isn't independent of that hybrid's. A search with twice the effort and another seed led DFT to a highest saddle or a product over 0.1 eV lower in 8 of 28 repeated cases (by up to 1.19 eV), and to another sort of outcome in 3. On bare oxides alone, it found a lower one in 4 of 7. "}], "members": [{"member": "Ga(NMe₂)₃", "note": "F* + Ga(NMe₂)₃ → NMe₂* + GaF(NMe₂)₂. NMe₂ is dimethylamide. Its own record lists a doubt.", "r²SCAN+rVV10": -0.69, "HSE06-D3(BJ)": -0.75, "rev-vdW-DF2": -0.55, "RPBE": 0.49, "ωB97M-V": -0.76}, {"member": "Si(CH₃)₃(NMe₂)", "note": "F* + Si(CH₃)₃(NMe₂) → NMe₂* + SiF(CH₃)₃. NMe₂ is dimethylamide. Its own record lists a doubt.", "r²SCAN+rVV10": -0.52, "CCSD(T) on a cluster": -0.56, "HSE06-D3(BJ)": -0.57, "rev-vdW-DF2": -0.43, "RPBE": 0.38, "ωB97M-V": -0.57}], "agreement": {"margin": 0.03, "all methods but RPBE and CCSD(T) on a cluster": {"on_each_member's_sign": {"agree": 2, "disagree": 0}, "on_each_pair's_order": {"agree": 1, "disagree": 0}}, "all methods": {"on_each_member's_sign": {"agree": 0, "disagree": 2}, "on_each_pair's_order": {"agree": 0, "disagree": 1}}, "HSE06-D3(BJ) against r²SCAN+rVV10": {"on_each_member's_sign": {"agree": 2, "disagree": 0}, "on_each_pair's_order": {"agree": 1, "disagree": 0}, "mean_difference": -0.055, "mean_absolute_difference_as_percent_of_the_mean_size": 9.1, "mean_absolute_difference_in_changes_between_members_as_percent_of_their_mean_size": 5.9}, "rev-vdW-DF2 against r²SCAN+rVV10": {"on_each_member's_sign": {"agree": 2, "disagree": 0}, "on_each_pair's_order": {"agree": 1, "disagree": 0}, "mean_difference": 0.115, "mean_absolute_difference_as_percent_of_the_mean_size": 19.0, "mean_absolute_difference_in_changes_between_members_as_percent_of_their_mean_size": 29.4}, "ωB97M-V against r²SCAN+rVV10": {"on_each_member's_sign": {"agree": 2, "disagree": 0}, "on_each_pair's_order": {"agree": 1, "disagree": 0}, "mean_difference": -0.06, "mean_absolute_difference_as_percent_of_the_mean_size": 9.9, "mean_absolute_difference_in_changes_between_members_as_percent_of_their_mean_size": 11.8}, "RPBE against r²SCAN+rVV10": {"on_each_member's_sign": {"agree": 0, "disagree": 2}, "on_each_pair's_order": {"agree": 0, "disagree": 1}, "mean_difference": 1.04, "mean_absolute_difference_as_percent_of_the_mean_size": 171.9, "mean_absolute_difference_in_changes_between_members_as_percent_of_their_mean_size": 164.7}}}, {"quantity": "the reaction energy, in eV", "methods_and_checks": [{"for": ["Ga(NMe₂)₃"], "about": "A model of a step in thermal atomic layer etching. Materials and reagents are varied systematically, so this pair needn't be a known or workable etch. A star marks what is bound to the surface. Each gas is the one written molecule, though some would condense or form dimers, as those of Al and Ga do strongly. Plane-wave PAW DFT on slabs in the DFT code, with no zero-point terms. A learned potential proposed the structures, r²SCAN+rVV10 converged them, and any other method is a single point on those. This sort missed our check against the temperatures at which chlorosilanes begin to exchange Cl for F on fluoride powders, which tests only an order. Over 14 cases, the path's highest point over the free reagent in r²SCAN+rVV10 put 16 of 22 like pairs (73%) in the measured order, where the mark was 75% and chance gives 50%. No other reagent or sort of surface was tested. Si(CH₃)₄, which doesn't react, lay above SiCl₄ on 5 of the 5 fluorides that have both values, where the mark was 5 of 6. No single step's measured barrier was found. RPBE has no dispersion term, so can put a state that dispersion binds, as it does a large adsorbed molecule, far too high. The methods' agreement is therefore also counted without it. A search with twice the effort and another seed led DFT to a highest saddle or a product over 0.1 eV lower in 8 of 28 repeated cases (by up to 1.19 eV), and to another sort of outcome in 3. On bare oxides alone, it found a lower one in 4 of 7. "}, {"for": ["Si(CH₃)₃(NMe₂)"], "about": "A model of a step in thermal atomic layer etching. Materials and reagents are varied systematically, so this pair needn't be a known or workable etch. A star marks what is bound to the surface. Each gas is the one written molecule, though some would condense or form dimers, as those of Al and Ga do strongly. Plane-wave PAW DFT on slabs in the DFT code, with no zero-point terms. A learned potential proposed the structures, r²SCAN+rVV10 converged them, and any other method is a single point on those. This sort missed our check against the temperatures at which chlorosilanes begin to exchange Cl for F on fluoride powders, which tests only an order. Over 14 cases, the path's highest point over the free reagent in r²SCAN+rVV10 put 16 of 22 like pairs (73%) in the measured order, where the mark was 75% and chance gives 50%. No other reagent or sort of surface was tested. Si(CH₃)₄, which doesn't react, lay above SiCl₄ on 5 of the 5 fluorides that have both values, where the mark was 5 of 6. No single step's measured barrier was found. RPBE has no dispersion term, so can put a state that dispersion binds, as it does a large adsorbed molecule, far too high. The methods' agreement is therefore also counted without it. A value “on a cluster” is a hybrid's on the slab, corrected to the named method on a cluster that is cut from it, and so isn't independent of that hybrid's. A search with twice the effort and another seed led DFT to a highest saddle or a product over 0.1 eV lower in 8 of 28 repeated cases (by up to 1.19 eV), and to another sort of outcome in 3. On bare oxides alone, it found a lower one in 4 of 7. "}], "members": [{"member": "Ga(NMe₂)₃", "note": "F* + Ga(NMe₂)₃ → NMe₂* + GaF(NMe₂)₂. NMe₂ is dimethylamide. Its own record lists a doubt.", "r²SCAN+rVV10": 0.25, "HSE06-D3(BJ)": 0.17, "rev-vdW-DF2": 0.23, "RPBE": 0.61, "ωB97M-V": 0.16}, {"member": "Si(CH₃)₃(NMe₂)", "note": "F* + Si(CH₃)₃(NMe₂) → NMe₂* + SiF(CH₃)₃. NMe₂ is dimethylamide. Its own record lists a doubt.", "r²SCAN+rVV10": -0.13, "CCSD(T) on a cluster": -0.17, "HSE06-D3(BJ)": -0.17, "rev-vdW-DF2": -0.1, "RPBE": 0.32, "ωB97M-V": -0.19}], "agreement": {"margin": 0.03, "all methods but RPBE and CCSD(T) on a cluster": {"on_each_member's_sign": {"agree": 2, "disagree": 0}, "on_each_pair's_order": {"agree": 1, "disagree": 0}}, "all methods": {"on_each_member's_sign": {"agree": 1, "disagree": 1}, "on_each_pair's_order": {"agree": 1, "disagree": 0}}, "HSE06-D3(BJ) against r²SCAN+rVV10": {"on_each_member's_sign": {"agree": 2, "disagree": 0}, "on_each_pair's_order": {"agree": 1, "disagree": 0}, "mean_difference": -0.06, "mean_absolute_difference_as_percent_of_the_mean_size": 31.6, "mean_absolute_difference_in_changes_between_members_as_percent_of_their_mean_size": 10.5}, "rev-vdW-DF2 against r²SCAN+rVV10": {"on_each_member's_sign": {"agree": 2, "disagree": 0}, "on_each_pair's_order": {"agree": 1, "disagree": 0}, "mean_difference": 0.005, "mean_absolute_difference_as_percent_of_the_mean_size": 13.2, "mean_absolute_difference_in_changes_between_members_as_percent_of_their_mean_size": 13.2}, "ωB97M-V against r²SCAN+rVV10": {"on_each_member's_sign": {"agree": 2, "disagree": 0}, "on_each_pair's_order": {"agree": 1, "disagree": 0}, "mean_difference": -0.075, "mean_absolute_difference_as_percent_of_the_mean_size": 39.5, "mean_absolute_difference_in_changes_between_members_as_percent_of_their_mean_size": 7.9}, "RPBE against r²SCAN+rVV10": {"on_each_member's_sign": {"agree": 1, "disagree": 1}, "on_each_pair's_order": {"agree": 1, "disagree": 0}, "mean_difference": 0.405, "mean_absolute_difference_as_percent_of_the_mean_size": 213.2, "mean_absolute_difference_in_changes_between_members_as_percent_of_their_mean_size": 23.7}}}]}